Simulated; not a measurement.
{"formula": "Ca2WO5", "space_group": "Pnma", "property": "effective masses", "method": {"name": "r²SCAN without spin–orbit coupling or phonons, as the bare bands' conductivity masses, averaged over each edge's carriers at 300 K", "program": "The DFT code and BoltzTraP2 26.3.1", "known_error": "In our tests against HSE06 with spin–orbit coupling, r²SCAN's mean masses were 8% off for the electrons of 12 semiconductors and 13% off for the holes of nine, which were mostly too light."}, "notes": ["A carrier's mass is the harmonic mean over directions.", "The distance to the next band is the least at one k-point, among the states within 0.1 eV of the edge.", "Spin–orbit coupling on its heavy atoms can change the masses markedly.", "Coordinates of k are in the reciprocal axes of the conventional cell.", "The remaining notes are on the crystal's structure and ground state.", "In a wide-gap oxide of Ti, V, Nb, Ta, Mo or W, the gap in r²SCAN is typically 0 to 15% below the measured edge of absorption, by our tests."], "caution": "The crystal's structure or ground state is in some doubt; see the notes after the results.", "structure": {"cell": {"a": 7.153, "b": 5.38, "c": 10.521}, "sites": [["Ca", "4c", 0.001, 0.25, 0.2317], ["Ca", "4c", 0.1579, 0.25, 0.5799], ["W", "4c", 0.1886, 0.25, 0.9384], ["O", "4a", 0, 0, 0], ["O", "4c", 0.062, 0.25, 0.7858], ["O", "4c", 0.2712, 0.25, 0.1181], ["O", "8d", 0.1469, 0.4996, 0.3985]], "relaxed_in": "r²SCAN", "starting_structure": "a calculated one from the Alexandria database"}, "values": {"electron_mass_mₑ": 1.3, "electron_masses_by_direction_mₑ": {"along b": 0.5, "along a": 5.9, "along c": 8.1}, "electron_density_of_states_mass_mₑ": 2.3, "effective_density_of_conduction_states_at_300_K_per_cm3": 8.9e+19, "conduction_bottom_at": "Γ", "distance_to_the_next_conduction_band_eV": 0.0, "hole_mass_mₑ": 2.8, "hole_masses_by_direction_mₑ": {"along b": 1.1, "along a": 6.5, "along c": 24}, "hole_density_of_states_mass_mₑ": 6.1, "effective_density_of_valence_states_at_300_K_per_cm3": 3.7e+20, "valence_top_at": "zone-boundary point k = (0.5, 0, 0.5)", "distance_to_the_next_valence_band_eV": 0.0}, "ground_state": {"method": "r²SCAN", "program": "dft", "energy_above_hull_meV_per_atom": 68, "magnetic_order": "none"}, "notes_on_the_results": {"notes": ["Two bands meet at the valence top, to within 5 meV.", "The remaining notes are on the crystal's structure and ground state.", "Another structure of this formula, one from the Materials Project in space group P2_1/c, lies 27 meV per atom below the crystal."]}, "run_times": {"this_property": ["r²SCAN single point with band energies, 6 runs (32 atoms, 36 k-points): from 16 s (bands at 36 k-points) to 54 s (bands at 163 k-points) on 16 vCPUs, summing to 3.2 min.", "BoltzTraP2, band interpolation and Boltzmann transport (32 atoms, 8 bands, 485 irreducible k-points): 13 s on 4 vCPUs (AMD EPYC).", "Together these used 53 vCPU-minutes."]}}